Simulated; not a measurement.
{"material": "Hf0.5Zr0.5O2 with Gd on 3.12% of the cation sites and F on 1.56% of the anion sites, stress-free", "wanted": "its permittivity, stiffness and piezoelectric constants", "series": ["Hf0.5Zr0.5O2 with 1 X on cation sites and 1 F on anion sites, in a cell of 32 formula units, stress-free: the element X changes", "Fluorite oxides with 1 Gd on cation sites and 1 F on anion sites, in a cell of 32 formula units, stress-free: the host changes", "Hf0.5Zr0.5O2 with n Gd on cation sites and n F on anion sites, in a cell of 32 formula units, stress-free: the number n changes"], "method": "Plane-wave PAW DFT in our DFT code, at 0 K, in a neutral periodic cell of 32 formula units, Zr16Hf15GdO63F, with a smooth cutoff centred at 570 eV (510 in HSE06). Structures were searched with the learned potential PET-MAD, and relaxed on the forces of r²SCAN+rVV10. The cations are in one fixed quasi-random arrangement. Vacancies and guest anions are on the lowest sites that a search of each stress-free phase found. The search for the tetragonal phase leans against forms in which Hf and Zr lose their eighth bond, so such a form can lie lower. The cell's edges are relaxed and its angles held, but for the monoclinic one. The 4f shell of Gd is held in the core. Values in r²SCAN, PBEsol, LDA and HSE06 are each relaxed again in that functional, on its own lattice. Gaps are between the last filled and the first empty level on four k-points that include Γ, after a search for lower electronic states. Optical permittivities and Born charges are by perturbation theory, on k-points that our DFT code refines. The ions' harmonic response, the stiffness and the Berry phases are by finite differences on the k-point (¼, ¼, ¼), and in HSE06 on those four points.", "definitions": "Permittivities are relative and at fixed strain, stiffnesses are at fixed field, and piezoelectric constants are the proper ones. All are those of one domain, with no part from moving walls, hopping defects or a change of phase. Axes 1, 2 and 3 are x, y and z, which lie along or near each cell's a, b and c. In the polar phase a is the long axis, and c points along the polarisation as counted from the fluorite structure. The tetragonal phase has a cell like the fluorite's, and its fourfold axis is that of its largest shift, which is usually a. d33f is along c, with the plane across it clamped. A mean is a third of the trace. The effective polar frequency is that at which one vibration with all the Born charges' strength would give the ions' part of the permittivity. The shifts are means along axis 3, for a field or a strain along it, and linearity is tested only there. Coordinations are Hoppe's effective ones.", "known_errors": ["Mean errors of r²SCAN+rVV10 against measurements at room temperature, with marks that were set beforehand: monoclinic and polar fluorites' static permittivity, 17% on 4 values (mark 25%); bulk yttria-stabilised zirconia's static permittivity, 21% on 4 values (mark 20%) and 44% on 1 change with doping, which misses; doped tetragonal and cubic films' static permittivity, 41% on 6 values (mark 25%), which misses; yttria-stabilised zirconia's optical permittivity, 9% on 1 value (mark 10%).", "For HfO2 and its alloys alone, the sizes were off by these amounts: static permittivity −31 to +145% (8 values).", "For ZrO2 and its alloys alone, the sizes were off by these amounts: static permittivity −11 to +27% (6 values); optical permittivity +9% (1 value).", "Laboratories differ by up to about half on these permittivities. Stiffnesses, piezoelectric constants, strained films and uncompensated vacancies weren't checked against measurements.", "Against denser k-meshes, in one or two doped cells, the semilocal permittivities, stiffnesses and e33 moved by 0.2% at most, and the shears' e by under 2%, but the one k-point splits tetragonal HfO2's two equal principal values by up to 6%.", "In 16 polar cells VASP, along our DFT code's patterns of shifts, differed on average by 2.9% in the ions' part of ε33, 3.7% in e33 and 0.6% in C33.", "In 3 doped hafnias, the standard deviation between two or three quasi-random arrangements was 0 to 2% in the monoclinic phase's mean static permittivity, 1 to 5% in the polar one's, 18 to 39% in the tetragonal one's and 7 to 43% in e33.", "In 5 doped zirconias, the standard deviation between two or three quasi-random arrangements was 0 to 1% in the monoclinic phase's mean static permittivity, 1 to 10% in the polar one's, 2 to 7% in the tetragonal one's and 3 to 32% in e33."], "doubts": ["Some of these results are doubtful; see the notes after them."], "phases": {"polar orthorhombic (Pca2₁)": {"mean_static_permittivity": {"r²SCAN+rVV10": 22.9, "r²SCAN": 23.7, "PBEsol": 24.2, "LDA": 22.7, "HSE06": 22.7}, "static_permittivity_11_22_33": {"r²SCAN+rVV10": [20.0, 24.6, 24.1], "r²SCAN": [20.4, 25.6, 24.9], "PBEsol": [21.2, 26.5, 24.9], "LDA": [20.0, 24.8, 23.3], "HSE06": [19.7, 24.5, 24.1]}, "mean_optical_permittivity": {"r²SCAN+rVV10": 4.85, "r²SCAN": 4.83, "PBEsol": 5.28, "LDA": 5.28, "HSE06": 4.51}, "e33_C_per_m2": {"r²SCAN+rVV10": -1.53, "r²SCAN": -1.38, "PBEsol": -1.43, "LDA": -1.61, "HSE06": -1.34}, "e31_C_per_m2": {"r²SCAN+rVV10": -1.59, "r²SCAN": -1.86, "PBEsol": -1.53, "LDA": -1.21, "HSE06": -1.92}, "e32_C_per_m2": {"r²SCAN+rVV10": -1.65, "r²SCAN": -1.65, "PBEsol": -1.58, "LDA": -1.52, "HSE06": -1.58}, "e15_C_per_m2": {"r²SCAN+rVV10": -0.24, "r²SCAN": -0.3, "PBEsol": -0.24, "LDA": -0.17, "HSE06": -0.32}, "e24_C_per_m2": {"r²SCAN+rVV10": 0.68, "r²SCAN": 0.68, "PBEsol": 0.72, "LDA": 0.74, "HSE06": 0.58}, "d33_pm_per_V": {"r²SCAN+rVV10": -2.5, "r²SCAN": -1.8, "PBEsol": -2.3, "LDA": -3.1, "HSE06": -1.7}, "d31_pm_per_V": {"r²SCAN+rVV10": -2.4, "r²SCAN": -3.7, "PBEsol": -2.4, "LDA": -1.0, "HSE06": -4.1}, "d32_pm_per_V": {"r²SCAN+rVV10": -2.4, "r²SCAN": -2.3, "PBEsol": -2.4, "LDA": -2.3, "HSE06": -1.9}, "d15_pm_per_V": {"r²SCAN+rVV10": -2.6, "r²SCAN": -3.5, "PBEsol": -2.8, "LDA": -1.8, "HSE06": -3.8}, "d24_pm_per_V": {"r²SCAN+rVV10": 7.5, "r²SCAN": 7.6, "PBEsol": 8.6, "LDA": 8.3, "HSE06": 6.3}, "d33f_pm_per_V": {"r²SCAN+rVV10": -4.03, "r²SCAN": -3.59, "PBEsol": -3.9, "LDA": -4.24, "HSE06": -3.38}, "C11_C22_C33_GPa": {"r²SCAN+rVV10": [385, 396, 383], "r²SCAN": [362, 395, 387], "PBEsol": [370, 381, 370], "LDA": [408, 400, 382], "HSE06": [357, 406, 398]}, "C23_C13_C12_GPa": {"r²SCAN+rVV10": [130, 114, 151], "r²SCAN": [129, 106, 140], "PBEsol": [128, 115, 148], "LDA": [137, 131, 168], "HSE06": [131, 103, 138]}, "C44_C55_C66_GPa": {"r²SCAN+rVV10": [91, 91, 129], "r²SCAN": [89, 85, 124], "PBEsol": [84, 85, 122], "LDA": [89, 94, 132], "HSE06": [92, 84, 124]}, "Hill_bulk_and_shear_moduli_GPa": {"r²SCAN+rVV10": [217, 112], "r²SCAN": [210, 109], "PBEsol": [211, 105], "LDA": [229, 112], "HSE06": [211, 111]}, "gap_eV": {"r²SCAN+rVV10": 4.57, "r²SCAN": 4.56, "PBEsol": 4.02, "LDA": 4.04, "HSE06": 5.72}, "lattice_constants_A": {"r²SCAN+rVV10": [5.262, 5.053, 5.079], "r²SCAN": [5.277, 5.065, 5.094], "PBEsol": [5.253, 5.047, 5.072], "LDA": [5.207, 5.01, 5.03], "HSE06": [5.268, 5.059, 5.089]}, "what_explains_them_in_r²SCAN+rVV10": {"volume_per_cation_site_A3": 33.76, "density_g_per_cm3": 8.179, "by_element": {"Gd": {"coordination": 6.9, "bond_A": 2.276, "bader_charge_e": 2.22, "mean_born_charge_e": 4.03, "shift_against_O_pm_per_MV_per_cm": 0.96, "shift_against_O_pm_per_percent_of_strain": -2.01}, "Hf": {"coordination": 6.8, "bond_A": 2.134, "bader_charge_e": 2.73, "mean_born_charge_e": 5.24, "shift_against_O_pm_per_MV_per_cm": 0.76, "shift_against_O_pm_per_percent_of_strain": -1.06}, "Zr": {"coordination": 6.7, "bond_A": 2.146, "bader_charge_e": 2.69, "mean_born_charge_e": 5.32, "shift_against_O_pm_per_MV_per_cm": 0.8, "shift_against_O_pm_per_percent_of_strain": -1.1}, "O": {"coordination": 3.4, "bond_A": 2.141, "bader_charge_e": -1.36, "mean_born_charge_e": -2.64}, "F": {"coordination": 3.0, "bond_A": 2.207, "bader_charge_e": -0.82, "mean_born_charge_e": -1.57, "shift_against_O_pm_per_MV_per_cm": -0.62, "shift_against_O_pm_per_percent_of_strain": 2.12}}, "largest_shear_stress_that_the_held_shape_leaves_GPa": 0.6, "anions'_mean_polar_shift_A": 0.286, "vacancies'_and_guest_anions'_sites": [{"what": "F", "bonded_sites": ["Gd", "Hf", "Zr"], "nearest_dopant_A": 2.0}], "effective_polar_frequency_per_cm": 306, "ions'_part_of_the_permittivity_33": {"linear": 19.3, "between fields of ±1 MV/cm": 19.3}, "with_the_ions_clamped": {"e33_C_per_m2": 0.62, "C33_GPa": 431}, "ions'_part_of_e33_C_per_m2": {"linear": -2.16, "between strains of ±0.5%": -2.16}}}, "tetragonal (P4₂/nmc)": {"mean_static_permittivity": {"r²SCAN+rVV10": 66.0, "r²SCAN": 88.9, "PBEsol": 69.7, "LDA": 46.8, "HSE06": 73.3}, "static_permittivity's_principal_values": {"r²SCAN+rVV10": [18.1, 84.8, 95.0], "r²SCAN": [18.3, 121.7, 126.7], "PBEsol": [19.4, 89.8, 100.0], "LDA": [19.7, 58.8, 62.1], "HSE06": [18.7, 96.7, 104.4]}, "mean_optical_permittivity": {"r²SCAN+rVV10": 4.89, "r²SCAN": 4.85, "PBEsol": 5.33, "LDA": 5.36, "HSE06": 4.55}, "Hill_bulk_and_shear_moduli_GPa": {"r²SCAN+rVV10": [193, 71]}, "gap_eV": {"r²SCAN+rVV10": 4.77, "r²SCAN": 4.81, "PBEsol": 4.19, "LDA": 4.12, "HSE06": 5.95}, "lattice_constants_A": {"r²SCAN+rVV10": [5.2, 5.077, 5.08], "r²SCAN": [5.229, 5.09, 5.092], "PBEsol": [5.185, 5.07, 5.072], "LDA": [5.116, 5.029, 5.032], "HSE06": [5.21, 5.081, 5.083]}, "share_of_Hf_and_Zr_with_eight_bonds_of_those_that_vacancies_allow": {"r²SCAN+rVV10": 1.0, "r²SCAN": 1.0, "PBEsol": 1.0, "LDA": 1.0, "HSE06": 1.0}, "what_explains_them_in_r²SCAN+rVV10": {"volume_per_cation_site_A3": 33.53, "density_g_per_cm3": 8.235, "by_element": {"Gd": {"coordination": 7.6, "bond_A": 2.306, "bader_charge_e": 2.23, "mean_born_charge_e": 4.05, "shift_against_O_pm_per_MV_per_cm": 2.11}, "Hf": {"coordination": 6.5, "bond_A": 2.138, "bader_charge_e": 2.74, "mean_born_charge_e": 5.3, "shift_against_O_pm_per_MV_per_cm": 3.43}, "Zr": {"coordination": 6.7, "bond_A": 2.154, "bader_charge_e": 2.7, "mean_born_charge_e": 5.39, "shift_against_O_pm_per_MV_per_cm": 3.25}, "O": {"coordination": 3.3, "bond_A": 2.149, "bader_charge_e": -1.36, "mean_born_charge_e": -2.67}, "F": {"coordination": 3.3, "bond_A": 2.267, "bader_charge_e": -0.82, "mean_born_charge_e": -1.64, "shift_against_O_pm_per_MV_per_cm": -9.37}}, "anions'_mean_tetragonal_shift_along_a_b_c_A": [0.26, 0.01, 0.03], "vacancies'_and_guest_anions'_sites": [{"what": "F", "bonded_sites": ["Gd", "Hf", "Hf", "Zr"], "nearest_dopant_A": 2.1}], "effective_polar_frequency_per_cm": 167, "ions'_part_of_the_permittivity_33": {"linear": 83.0, "between fields of ±1 MV/cm": 82.2}}}, "monoclinic (P2₁/c)": {"mean_static_permittivity": {"r²SCAN+rVV10": 18.4, "r²SCAN": 18.8, "PBEsol": 19.3, "LDA": 18.3, "HSE06": 18.1}, "static_permittivity's_principal_values": {"r²SCAN+rVV10": [15.1, 19.4, 20.8], "r²SCAN": [15.5, 19.7, 21.2], "PBEsol": [15.9, 20.2, 21.9], "LDA": [15.0, 19.1, 20.9], "HSE06": [15.2, 18.7, 20.3]}, "mean_optical_permittivity": {"r²SCAN+rVV10": 4.7, "r²SCAN": 4.66, "PBEsol": 5.08, "LDA": 5.09, "HSE06": 4.35}, "Hill_bulk_and_shear_moduli_GPa": {"r²SCAN+rVV10": [177, 96]}, "gap_eV": {"r²SCAN+rVV10": 4.33, "r²SCAN": 4.32, "PBEsol": 3.75, "LDA": 3.75, "HSE06": 5.47}, "lattice_constants_A": {"r²SCAN+rVV10": [5.287, 5.124, 5.218], "r²SCAN": [5.325, 5.149, 5.213], "PBEsol": [5.295, 5.128, 5.203], "LDA": [5.239, 5.083, 5.17], "HSE06": [5.326, 5.154, 5.195]}, "what_explains_them_in_r²SCAN+rVV10": {"angles_deg": [90.0, 90.0, 99.1], "volume_per_cation_site_A3": 34.89, "density_g_per_cm3": 7.914, "by_element": {"Gd": {"coordination": 6.9, "bond_A": 2.269, "bader_charge_e": 2.21, "mean_born_charge_e": 3.98, "shift_against_O_pm_per_MV_per_cm": 0.45}, "Hf": {"coordination": 6.7, "bond_A": 2.129, "bader_charge_e": 2.72, "mean_born_charge_e": 5.17, "shift_against_O_pm_per_MV_per_cm": 0.52}, "Zr": {"coordination": 6.7, "bond_A": 2.142, "bader_charge_e": 2.68, "mean_born_charge_e": 5.25, "shift_against_O_pm_per_MV_per_cm": 0.55}, "O": {"coordination": 3.4, "bond_A": 2.138, "bader_charge_e": -1.35, "mean_born_charge_e": -2.6}, "F": {"coordination": 2.8, "bond_A": 2.195, "bader_charge_e": -0.8, "mean_born_charge_e": -1.53, "shift_against_O_pm_per_MV_per_cm": -0.05}}, "largest_shear_stress_that_the_held_shape_leaves_GPa": 0.4, "vacancies'_and_guest_anions'_sites": [{"what": "F", "bonded_sites": ["Gd", "Hf", "Zr"], "nearest_dopant_A": 2.0}], "effective_polar_frequency_per_cm": 345, "ions'_part_of_the_permittivity_33": {"linear": 14.5, "between fields of ±1 MV/cm": 14.6}}}}, "changes": {"from": "Hf0.5Zr0.5O2, stress-free", "the polar phase's mean static permittivity": {"r²SCAN+rVV10": 0.0, "r²SCAN": 0.1, "PBEsol": 0.0, "LDA": 0.0, "HSE06": 0.0, "methods_agree_on_the_sign": "too close to tell"}, "the polar phase's e33, in C/m²": {"r²SCAN+rVV10": -0.01, "r²SCAN": -0.01, "PBEsol": 0.01, "LDA": 0.0, "HSE06": 0.01, "methods_agree_on_the_sign": "too close to tell"}, "the polar phase's d33 with its plane clamped, in pm/V": {"r²SCAN+rVV10": -0.15, "r²SCAN": -0.11, "PBEsol": -0.08, "LDA": -0.08, "HSE06": -0.06, "methods_agree_on_the_sign": "yes"}, "the tetragonal phase's mean static permittivity": {"r²SCAN+rVV10": 5.8, "r²SCAN": 11.6, "PBEsol": 6.3, "LDA": 0.6, "HSE06": 10.4, "methods_agree_on_the_sign": "yes"}, "the monoclinic phase's mean static permittivity": {"r²SCAN+rVV10": -0.1, "r²SCAN": 0.0, "PBEsol": -0.1, "LDA": -0.2, "HSE06": 0.0, "methods_agree_on_the_sign": "too close to tell"}}, "r²SCAN+rVV10_structure_of_the_polar_phase": {"cell_A": [[10.524, 0.0, 0.0], [0.0, 10.105, 0.0], [0.0, 0.0, 10.158]], "fractional_positions": {"Gd": "0.9851 0.9864 0.9961", "Hf": "0.9835 0.9907 0.4997; 0.0159 0.7590 0.2506; 0.9822 0.4924 0.5022; 0.0157 0.2587 0.7475; 0.7341 0.7583 0.4993; 0.7319 0.2579 0.5000; 0.5165 0.7572 0.7495; 0.5157 0.7598 0.2499; 0.4860 0.4931 0.9992; 0.4841 0.4917 0.4996; 0.5165 0.2580 0.7495; 0.2659 0.9902 0.2511; 0.2354 0.7570 0.9995; 0.2340 0.7591 0.4992; 0.2424 0.2649 0.9977", "Zr": "0.0149 0.7555 0.7473; 0.9860 0.4909 0.0001; 0.0133 0.2657 0.2611; 0.7646 0.9912 0.7467; 0.7654 0.9909 0.2513; 0.7335 0.7582 0.0011; 0.7648 0.4899 0.7511; 0.7652 0.4934 0.2494; 0.7331 0.2581 0.0008; 0.4834 0.9914 0.9997; 0.4837 0.9900 0.5010; 0.5151 0.2585 0.2505; 0.2643 0.9888 0.7515; 0.2661 0.4918 0.7480; 0.2665 0.4941 0.2502; 0.2353 0.2572 0.4995", "O": "0.8620 0.8494 0.8684; 0.8834 0.8545 0.6215; 0.8680 0.8554 0.3763; 0.8760 0.8447 0.1300; 0.9350 0.5855 0.8171; 0.8171 0.5904 0.5690; 0.9350 0.5893 0.3203; 0.8148 0.5853 0.0652; 0.8672 0.3521 0.8749; 0.8826 0.3540 0.6241; 0.8655 0.3563 0.3775; 0.8872 0.3556 0.1270; 0.9288 0.0914 0.8020; 0.8133 0.0869 0.5599; 0.9367 0.0894 0.3162; 0.8099 0.0943 0.0757; 0.6142 0.8930 0.8743; 0.6326 0.8909 0.6238; 0.6157 0.8926 0.3753; 0.6309 0.8953 0.1253; 0.6814 0.6577 0.8190; 0.5675 0.6581 0.5694; 0.6847 0.6618 0.3189; 0.5661 0.6591 0.0722; 0.6145 0.3938 0.8744; 0.6329 0.3928 0.6246; 0.6162 0.3950 0.3759; 0.6337 0.3947 0.1248; 0.6803 0.1591 0.8195; 0.5660 0.1588 0.5713; 0.6823 0.1609 0.3212; 0.5612 0.1616 0.0688; 0.3680 0.8526 0.8749; 0.3828 0.8528 0.6248; 0.3660 0.8544 0.3745; 0.3842 0.8563 0.1252; 0.4346 0.5893 0.8198; 0.3172 0.5898 0.5676; 0.4356 0.5908 0.3200; 0.3179 0.5894 0.0683; 0.3678 0.3548 0.8732; 0.3852 0.3544 0.6233; 0.3661 0.3570 0.3735; 0.3859 0.3574 0.1221; 0.4302 0.0912 0.8192; 0.3151 0.0885 0.5695; 0.4325 0.0892 0.3198; 0.3085 0.0908 0.0701; 0.1238 0.8824 0.8678; 0.1326 0.8941 0.6214; 0.1164 0.8953 0.3749; 0.1396 0.8873 0.1292; 0.1829 0.6528 0.8226; 0.0688 0.6581 0.5685; 0.1841 0.6611 0.3205; 0.0666 0.6591 0.0710; 0.1177 0.3894 0.8767; 0.1327 0.3930 0.6256; 0.1159 0.3975 0.3785; 0.1370 0.3912 0.1266; 0.1772 0.1541 0.8289; 0.0658 0.1607 0.5669; 0.1829 0.1611 0.3164", "F": "0.0662 0.1735 0.0729"}}, "notes_on_the_results": {"doubts": ["The methods disagree widely on the tetragonal phase's mean static permittivity: from 46.8 to 88.9."]}, "run_times": ["one phase's search with PET-MAD, and its r²SCAN+rVV10 relaxations in our DFT code, 6 runs (96 atoms): 402 to 1,584 s each on 8 vCPUs (AMD EPYC, Intel Xeon).", "r²SCAN+rVV10 relaxations and responses to fields and strains, for 3 phases, in our DFT code (96 atoms): 3,292 s on 16 vCPUs (AMD EPYC).", "the phases relaxed again in r²SCAN, in our DFT code, with steps from PET-MAD (96 atoms): 774 s on 8 vCPUs (Intel Xeon).", "r²SCAN relaxations and responses to fields and strains, for 3 phases, in our DFT code (96 atoms): 4,526 s on 16 vCPUs (AMD EPYC 9755).", "the phases relaxed again in PBEsol, in our DFT code, with steps from PET-MAD (96 atoms): 305 s on 8 vCPUs (Intel Xeon).", "PBEsol relaxations and responses to fields and strains, for 3 phases, in our DFT code (96 atoms): 1,739 s on 16 vCPUs (Intel Xeon).", "the phases relaxed again in LDA, in our DFT code, with steps from PET-MAD (96 atoms): 266 s on 8 vCPUs (Intel Xeon).", "LDA relaxations and responses to fields and strains, for 3 phases, in our DFT code (96 atoms): 3,544 s on 16 vCPUs (AMD EPYC 9755).", "HSE06 relaxations and responses to fields and strains, for 3 phases, in our DFT code (96 atoms): 17,457 s on 16 vCPUs (AMD EPYC)."]}